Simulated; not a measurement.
{"step": "Ir(EtCp)(chd)* → Ir(cyclo[CH2CHCHCHCHCH])(EtCp)* + H*", "covered_by": "NH*, 9 in the cell, or 5.6 a nm²", "abbreviations": {"EtCp": "ethylcyclopentadienyl, C7H9", "chd": "1,3-cyclohexadiene, C6H8"}, "face": "Ir(111)", "about": "Part of a network of reactions for the thermal atomic layer deposition of Ir on itself. The slab was cut from the crystal at rev-vdW-DF2's lattice (a = 3.859 Å), and is 11.1 Å thick, with its lowest 67% of atoms held. In rev-vdW-DF2's tests of this slab with Cl, CO and an adatom, a finer k-mesh than the energies' moved an energy of adsorption by up to 0.02 eV (1.0%), a wider cell (where the site was the same) by 0.05 eV (2.3%), and more held layers by 0.06 eV (2.9%), where the percentages are of those energies' mean size.", "method": "Plane-wave PAW DFT in our DFT code. rev-vdW-DF2 made the structures and vibrations, from starts that learned potentials proposed, and r²SCAN+rVV10, optB88-vdW and RPBE are single points on those structures. optB88-vdW is close kin to rev-vdW-DF2, so their agreement shows little. RPBE has no dispersion, so it binds large fragments too weakly, to the slab and to each other. A star marks what is adsorbed. Energies are electronic, with no zero-point energy unless they say so. PET-MAD ran with D3 dispersion. The slab is Ir150, with its lowest 100 atoms held, in a cell of 1.61 nm² by 32.5 Å, with a dipole correction. Its k-mesh is 2×2 shifted for structures and 3×3 shifted for energies, which are extrapolated from a Gaussian smearing of 0.2 eV. Each energy had a search for lower electronic states. rev-vdW-DF2's also tested for a magnet, and the other methods have spin only where it found one. In a bond or a structure the slab's atoms are marked (s) and the layer's (l), and z is from the slab's highest atom under the layer alone. Atoms count as bonded within 1.22 times the sum of their covalent radii plus 0.1 Å, and hollows of different stacking aren't told apart. Wavenumbers are with the slab held still, so by the reduced mass the stretch of a bond to one of its atoms is too low, by up to about half where that atom is much the lighter. The layer is held still too, so the stretch of a heavy atom's bond to one of its light atoms can be several times too low. The layer's copies are spectators, and whatever the equation names is added to them. Every structure has that same count, which stay whole on the slab but are arranged anew, and its energy is taken against the layer alone, as its own search arranged it, which needn't be the lowest way. What is added can squeeze the spectators into the rest of a small cell, which can cost more than on a wide face at this coverage. Only a metal atom that is added, bare or in a complex, may bond to spectators, and not if one of its ligands is their like. Any other bond to one counts as another species, and so as another step. Whether such a layer would form, or last at a process's temperature, isn't tested here. Each reactant and product is at its lowest found, in a cell of its own with the whole layer. But Ir(EtCp)(chd)* was sought by landing the free molecule, so a lower form may lie behind a barrier. A path may pass through such a form, and the values still count from the given one.", "the_layer_alone_in_rev-vdW-DF2": {"copies_by_their_bonds": {"N to 3 Ir": 9}}, "search": "The learned potential PET-MAD began 18 scans and 40 guesses with the bonds half made, tried tops in 64 further arrangements of the spectators, and refined the lowest. DFT tried 3 of its lowest paths, and a lower one may exist. Moves between sites, of the spectators too, are taken to be faster than the step.", "known_errors": ["Against 15 barriers of small molecules on Ru, Rh, Ir and NiAl, derived from measurements (three are those of functionals that match molecular beams, one of them RPBE), the mean absolute error was 0.41 eV (46% of the mean size) in rev-vdW-DF2, 0.50 (55%) in r²SCAN+rVV10, 0.35 (39%) in optB88-vdW and 0.16 (18%) in RPBE. On average rev-vdW-DF2 put the 7 from the gas 0.56 eV (77%) too low, the 5 splittings on the surface 0.29 eV (31%) too low and the 3 recombinations 0.28 eV (22%) too high. In rev-vdW-DF2, 29 differences between them of over 0.2 eV (0.87 on average) were 58% off, and 86% had the right sign. So rev-vdW-DF2 missed our pass mark (0.2 eV and 25%, with differences under 50% off and 85% right in sign). RPBE met it. Trends between faces are barely tested. No measured case had a halogen, a precursor or a large ligand, or was on Mo or a silicide.", "In all 26 whole reactions that were checked against tabulated enthalpies (of metal halides, carbonyls and RuO₄), all four methods put the way from the gaseous precursor to the film too far uphill, by a mean 1.6 to 1.9 eV a molecule (47% to 57% of the mean size). Their spread doesn't show this error, and how it's shared among the steps is unknown.", "That check is of clean faces. Among spectators only two values were checked, water's binding among O on Ru and CO's barrier to burning among O on Rh (with 0.44 of a layer, against the measured 0.5), and the mean absolute error was 0.18 eV (20% of the mean size) in rev-vdW-DF2, 0.33 (37%) in r²SCAN+rVV10, 0.18 (21%) in optB88-vdW and 0.27 (30%) in RPBE. These are too few for a pass.", "A lower arrangement may exist. A fragment that is no step's reactant has seldom had such a start.", "Of 161 random states and tops on covered faces, a search twice as long from another seed found one lower by over 0.1 eV for 29 (18%), by 1.12 eV at most, and only a higher one for 25. It found one for 1 of the 2 that had none.", "In 14 random cases with no spin in the narrower cells, VASP's r²SCAN+rVV10 gave the saddles' heights over their two ends within 0.008 eV of this program's on average (1.0% of their mean size), and 0.04 eV at worst."], "outcome": "The top is a saddle that was converged on DFT's forces, with a negative curvature along its mode. DFT relaxations from its two sides gave the structures before and after it. Those could stop at 0.05 eV/Å, so either may be a shelf and no true minimum.", "top_above_the_reactants_eV": {"covered": {"r²SCAN+rVV10": 1.08, "optB88-vdW": 1.14, "RPBE": 1.44}, "clean": {"rev-vdW-DF2": 0.52, "r²SCAN+rVV10": 0.67, "optB88-vdW": 0.51, "RPBE": 0.06}}, "top_above_the_free_molecule_eV": {"covered": {"rev-vdW-DF2": 0.29, "r²SCAN+rVV10": 0.04, "optB88-vdW": 0.12, "RPBE": 1.94, "range": "1.90 eV, 318% of their mean size (0.25 eV without RPBE)", "signs": "agree"}, "clean": {"rev-vdW-DF2": -0.77, "r²SCAN+rVV10": -1.04, "optB88-vdW": -0.88, "RPBE": 0.61}}, "rise_of_the_top_from_the_clean_face_eV": {"rev-vdW-DF2": 1.07, "r²SCAN+rVV10": 1.08, "optB88-vdW": 1.0, "RPBE": 1.32, "range": "0.32 eV, 29% of their mean size (0.08 eV without RPBE)", "signs": "agree"}, "rates": {"about": "By transition-state theory, at kT/h over the highest in free energy of the top and the two sides, with no tunnelling, diffusion or count of equivalent paths. Where two fragments meet, a constant is per site, and is to be multiplied by both coverages. The adsorbate's atoms vibrate harmonically on a rigid slab, with imaginary modes and those under 50 cm⁻¹ raised to that, which understates the entropy of what is loosely bound. They leave out the layer's own vibrations and the entropy of its arrangements. The products apart have no energy here, so no rise to them is counted.", "°C": [200, 300, 400], "forward": {"rev-vdW-DF2_zero_point_change_to_the_top_eV": -0.13, "rev-vdW-DF2_prefactor_over_the_top_at_300_°C_per_s": "3.8e+12", "log10_rate_constant_per_s": {"rev-vdW-DF2": [2.3, 4.2, 5.5], "r²SCAN+rVV10": [2.3, 4.2, 5.5], "optB88-vdW": [1.8, 3.7, 5.1], "RPBE": [-1.4, 1.1, 2.9], "range": [3.7, 3.1, 2.6], "range_without_RPBE": [0.5, 0.5, 0.4]}}, "from_the_gas": {"about": "Of an ideal gas that is trapped at every collision, and then either leaves or takes this step, on 15 sites a nm². It assumes a free way to where the path begins, which may be a ready hole in the layer, so the real chance may be orders of magnitude lower.", "collisions_per_site_and_s_at_10_Pa": [4200.0, 3800.0, 3500.0], "log10_chance_per_collision_if_the_way_in_is_free": {"rev-vdW-DF2": [-7.4, -6.9, -6.5], "r²SCAN+rVV10": [-4.7, -4.6, -4.6], "optB88-vdW": [-5.6, -5.4, -5.2], "RPBE": [-24.9, -21.3, -18.8], "range": [20.2, 16.7, 14.2], "range_without_RPBE": [2.7, 2.3, 1.9]}}}, "in_rev-vdW-DF2": {"apart": {"Ir(EtCp)(chd)*": "no bond to the slab"}, "along_the_path": {"before": {"eV_against_the_top_on_the_structures_mesh": -1.07, "parting_C27–H29_Å": 1.11, "bonded": "no bond to the slab"}, "top": {"eV_against_the_top_on_the_structures_mesh": 0.0, "parting_C27–H29_Å": 1.99, "bonded": "H to 1 Ir"}, "after": {"eV_against_the_top_on_the_structures_mesh": -0.47, "parting_C27–H29_Å": 2.45, "bonded": "C to 1 Ir; H to 1 Ir"}}, "at_the_top": {"bonds_to_the_slab_Å": {"H29–Ir(s)": [1.63]}, "own_bonds_Å": {"C2–C6": 1.53, "Ir1–C9": 2.26, "C6–C9": 1.5, "Ir1–C10": 2.25, "C9–C10": 1.43, "Ir1–C12": 2.2, "C10–C12": 1.44, "Ir1–C14": 2.2, "C12–C14": 1.44, "Ir1–C16": 2.22, "C9–C16": 1.45, "C14–C16": 1.43, "Ir1–C18": 2.21, "Ir1–C20": 2.15, "C18–C20": 1.43, "Ir1–C22": 2.18, "C20–C22": 1.44, "C22–C24": 1.51, "C24–C27": 1.5, "Ir1–C30": 2.21, "C18–C30": 1.43, "C27–C30": 1.41}, "bader_charge_e": 0.34, "bader_charges_e": {"Ir1": 0.52, "C2": 0.02, "C6": 0.07, "C9": -0.07, "C10": -0.08, "C12": -0.1, "C14": -0.1, "C16": -0.11, "C18": -0.08, "C20": -0.09, "C22": -0.09, "C24": 0.07, "C27": -0.04, "C30": -0.06}, "work_function_eV": {"the_layer_alone": 3.64, "with_it": 2.54}, "wavenumbers_cm-1": "263i 22 29 36 44 46 56 76 100 124 133 166 221 243 256 308 324 333 361 391 412 429 513 519 537 556 567 581 593 622 742 764 798 801 810 814 839 843 868 874 883 887 904 935 947 963 993 1005 1023 1026 1037 1040 1056 1077 1110 1128 1177 1187 1213 1248 1287 1296 1297 1337 1347 1364 1379 1380 1400 1421 1422 1426 1437 1451 1457 1473 1846 2834 2908 2938 2944 2973 3002 3011 3047 3075 3085 3090 3105 3132 3138 3149 3159", "to_the_nearest_spectators_Å": ["H31–N(l) 2.45", "H19–N(l) 2.52", "H3–H(l) 2.77"], "structure_Å": "Ir1 0.00 0.00 4.98; C2 1.14 3.56 4.00; H3 0.71 2.88 3.25; H4 1.82 4.24 3.47; H5 0.33 4.16 4.43; C6 1.89 2.78 5.09; H7 2.33 3.50 5.81; H8 2.75 2.25 4.65; C9 1.07 1.79 5.86; C10 -0.33 1.88 6.18; H11 -1.00 2.67 5.87; C12 -0.70 0.71 6.94; H13 -1.68 0.50 7.34; C14 0.49 -0.09 7.13; H15 0.55 -1.02 7.69; C16 1.56 0.57 6.46; H17 2.59 0.22 6.39; C18 -0.53 0.19 2.85; H19 -0.73 1.16 2.39; C20 -1.53 -0.54 3.57; H21 -2.54 -0.14 3.65; C22 -1.10 -1.73 4.24; H23 -1.81 -2.22 4.91; C24 -0.03 -2.58 3.58; H25 0.30 -3.38 4.27; H26 -0.35 -3.06 2.64; C27 1.10 -1.61 3.34; H28 2.14 -1.89 3.51; H29 1.44 -2.09 1.44; C30 0.81 -0.29 2.95; H31 1.63 0.35 2.60; Ir(s) 1.39 -1.97 -0.18; N(l) 2.75 1.93 1.11; N(l) -2.79 1.90 1.13; H(l) -1.32 4.42 2.16"}}, "notes": ["Ir(EtCp)(chd)* is bound differently on the clean face (C to 1 Ir), so the two faces' values are of unlike states.", "In RPBE the reactant lies above the free molecule at this structure, so barriers and rates from that state mean little there."], "doubts": ["The barrier to getting through the layer from the gas has no estimate here, and may be what limits this step."], "notes_on_the_results": {"doubts": ["The top is taken against the reactant's rearranged layer too."]}, "run_times": ["a search for a fragment's layers with the learned potential PET-MAD (200 atoms): 5,851 s on 16 vCPUs (AMD EPYC).", "anneals by molecular dynamics, and relaxations with a learned potential, and not DFT (168 atoms): 184 s on one shared H100.", "relaxations with a learned potential, and not DFT (168 atoms): 2 s on one shared H100.", "rev-vdW-DF2 relaxation of a slab in our DFT code, 5 runs (168 atoms): 226 to 295 s each on 16 vCPUs (AMD EPYC).", "a run of our DFT code that needed more memory, 4 runs (168 to 199 atoms): 240 to 749 s each on 16 vCPUs (AMD EPYC, Intel Xeon).", "rev-vdW-DF2 single point on a slab in our DFT code, with a search for lower electronic states, 4 runs (168 to 199 atoms): 827 to 1,170 s each on 32 vCPUs (AMD EPYC).", "a search for a fragment's poses with the learned potential PET-MAD (181 atoms): 1,815 s on 16 vCPUs (AMD EPYC).", "a search for a step's saddles with the learned potential PET-MAD, 2 runs (181 to 199 atoms): 3,012 to 3,562 s each on 16 vCPUs (AMD EPYC).", "a search for a fragment's poses among spectators with the learned potential PET-MAD (199 atoms): 1,048 s on 16 vCPUs (Intel Xeon).", "rev-vdW-DF2 search for a saddle and its ends in our DFT code, with the learned potential PET-MAD choosing the steps (199 atoms): 11,192 s on 16 vCPUs (Intel Xeon).", "r²SCAN+rVV10 single point on a slab in our DFT code, with a search for lower electronic states, 3 runs (168 to 199 atoms): 865 to 1,121 s each on 16 vCPUs (AMD EPYC, Intel Xeon).", "optB88-vdW single point on a slab in our DFT code, with a search for lower electronic states, 3 runs (168 to 199 atoms): 248 to 342 s each on 16 vCPUs (AMD EPYC).", "RPBE single point on a slab in our DFT code, with a search for lower electronic states, 3 runs (168 to 199 atoms): 197 to 285 s each on 16 vCPUs (AMD EPYC).", "rev-vdW-DF2 single point on a slab in our DFT code, with a search for lower electronic states, 2 runs (168 atoms): 105 to 125 s each on 16 vCPUs (AMD EPYC).", "rev-vdW-DF2 force constants of an adsorbate by finite differences in our DFT code, 6 runs (199 atoms): 2,135 to 7,006 s each on 16 vCPUs (AMD EPYC, Intel Xeon)."]}